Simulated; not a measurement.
{"formula": "Bi2CdS4", "space_group": "C2/m", "property": "refractive index and optical absorption", "method": {"name": "r²SCAN with spin–orbit coupling, by independent particles, with the shift that would give HSE06's gap without the coupling, and without excitons, local fields or phonons", "program": "dft", "known_error": "In our tests it missed 15 measured gaps of compounds of Tl, Pb or Bi by 0.4 eV on average, mostly too low, and eight refractive indices were 4% too high."}, "notes": ["Each transition is smeared by 0.1 eV, which limits how well an onset is placed.", "The remaining notes are on the crystal's structure and ground state.", "Without spin–orbit coupling, the gap in r²SCAN+rVV10 of a compound of Pb, Bi or Po can be far wider than the real one, as it is in PbTe and Bi₂Te₃.", "With spin–orbit coupling a gap in r²SCAN+rVV10 is usually too narrow, so it needn't be nearer the real one than the gap without."], "caution": "Some of these results are doubtful; see the notes after them.", "structure": {"cell": {"a": 13.032, "b": 3.976, "c": 14.695, "beta": 116.31}, "sites": [["Bi", "4i", 0.2157, 0, 0.3683], ["Bi", "4i", 0.3485, 0, 0.1414], ["Cd", "2a", 0, 0, 0], ["Cd", "2c", 0, 0, 0.5], ["S", "4i", 0.0054, 0, 0.1762], ["S", "4i", 0.1761, 0, 0.6828], ["S", "4i", 0.3348, 0, 0.9573], ["S", "4i", 0.3933, 0, 0.5565]], "relaxed_in": "r²SCAN+rVV10", "starting_structure": "a calculated one from the Open Quantum Materials Database"}, "values": {"refractive_index_at_long_wavelengths": 3.35, "electronic_permittivity": 11.2, "refractive_index_at_589_nm": 4.27, "refractive_index_at_589_nm_by_polarisation": {"at 10° from c": 4.05, "at 36° from a": 4.19, "along b": 4.56}, "birefringence_at_long_wavelengths": 0.235, "birefringence_at_589_nm": 0.512, "abbe_number": null, "onset_of_direct_absorption_at_1_per_μm_eV": 1.73, "onset_above_band_gap_eV": 0.21, "onset_of_direct_absorption_at_10_per_μm_eV": 2.09, "direct_absorption_at_589_nm_per_μm": 11, "efficiency_of_an_ideal_solar_cell_0.5_μm_thick_by_direct_absorption_percent": 24.1}, "ground_state": {"method": "r²SCAN+rVV10", "program": "dft", "energy_above_hull_meV_per_atom": 0, "magnetic_order": "none"}, "notes_on_the_results": {"notes": ["Every transition is moved up by 0.34 eV, which without the coupling would make the least direct gap 2.14 eV, as in HSE06. The coupling narrows r²SCAN's least direct gap by 0.44 eV, to 1.36 eV, which the shift makes 1.70 eV. It narrows r²SCAN's band gap by 0.46 eV, and the same change turns the 1.98 eV in HSE06 into 1.52 eV.", "The absorption at 589 nm is rough: near that height above the edge, a sum on this k-mesh without the coupling is up to 30% off the converged absorption. The absorption that is given below without the coupling is the converged one.", "The polarisations' onsets lie close together: their spread, from where one reaches 1 per μm to where all do, is 0.07 eV.", "Up to 9 eV, the mean ε₂, smoothed by 0.1 eV, has a peak of 15 at 3.1 eV.", "Light of 589 nm lies above the direct gap, so the index there is the real part of a complex one, which we haven't tested and which can change fast with the wavelength. The mean index rises by 0.4425 from 656 to 486 nm, for an Abbe number of 7.4, which doesn't count, since the crystal absorbs at or near those wavelengths.", "Sunlight (AM1.5G) offers 28.2 mA/cm² above the band gap of 1.52 eV, of which a film 500 nm thick on a mirror, with no reflection at its front, absorbs 21.5 by direct transitions. With only the radiative loss of a perfect absorber with that gap, a film's efficiency would be 24.1%.", "Without the coupling, by the same functional and shift, absorption would reach 1 per μm at 2.28 eV, which is 0.30 eV above its band gap of 1.98 eV; the spread between polarisations would be 0.27 eV; the index at 589 nm would be 3.74; a film's efficiency would be 15.1%."]}, "run_times": {"this_property": ["r²SCAN single point (14 atoms, 36 k-points): 8 s on 4 vCPUs (AMD EPYC).", "r²SCAN single point (14 atoms, 144 k-points): 6 s on 16 vCPUs (AMD EPYC).", "r²SCAN single point with band energies, 2 runs (14 atoms, 36 k-points): 6 s (bands at 49 k-points) and 9 s (bands at 100 k-points) on 16 vCPUs (AMD EPYC).", "r²SCAN single point with band energies (14 atoms, 36 k-points, bands at 30 k-points): 10 s on 4 vCPUs (AMD EPYC).", "HSE06 single point with band energies (14 atoms, 36 k-points, bands at 12 k-points): 32 s on 16 vCPUs (AMD EPYC).", "r²SCAN+SOC single point with band energies (14 atoms, 36 k-points, with a search for the band edges over many further k-points): 9 s on 16 vCPUs (AMD EPYC).", "r²SCAN+SOC single point with independent-particle optics (14 atoms, 135 k-points, 1,080-point k-mesh for the optics, 274 bands): 17 min on 16 vCPUs (Intel Xeon).", "r²SCAN single point with independent-particle optics (14 atoms, 135 k-points, 1,080-point k-mesh for the optics, 137 bands): 85 s on 16 vCPUs (Intel Xeon).", "r²SCAN single point with independent-particle optics (14 atoms, 64 k-points, 137 bands, k·p interpolation between the k-points): 1.9 min on 4 vCPUs (Intel Xeon).", "Together these used 5.3 vCPU-hours."]}}